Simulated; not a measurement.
{"formula": "Ca2Pt2Ga", "space_group": "Immm", "property": "plasma frequency and Fermi velocity", "method": {"name": "r²SCAN", "program": "The DFT code and BoltzTraP2 26.3.1", "known_error": "In our tests on 28 metals, its plasma frequencies missed the measured ones by 13% in the median and were mostly too high, most of all in the magnets Fe and FeSn, at 1.7 and 2.6 times the measured."}, "notes": ["BoltzTraP2 interpolated the bands from 820 irreducible k-points. The sums over the Fermi surface are at 300 K, without spin–orbit coupling. The plasma frequency is Drude's, unscreened. All electrons are taken to have one mean free path λ, which isn't calculated. Correlations that make electrons heavier are left out."], "values": {"plasma_frequency_eV": 4.33, "rms_fermi_velocity_1e5_m_per_s": 6.05, "resistivity_times_mean_free_path_1e-16_ohm_m2": 17.6, "lowest_plasma_frequency_eV": 2.78, "highest_plasma_frequency_eV": 6.28, "resistivity_times_mean_free_path_along_best_axis_1e-16_ohm_m2": 9.88, "resistivity_times_mean_free_path_along_worst_axis_1e-16_ohm_m2": 29.7}, "structure": {"cell": {"a": 4.192, "b": 5.671, "c": 8.882}, "sites": [["Ca", "4i", 0, 0, 0.3046], ["Pt", "4g", 0, 0.2547, 0], ["Ga", "2b", 0, 0.5, 0.5]], "relaxed_in": "r²SCAN", "starting_structure": "a calculated one from the Alexandria database"}, "ground_state": {"method": "r²SCAN", "program": "dft", "energy_above_hull_meV_per_atom": 25, "magnetic_order": "none"}, "notes_on_the_results": {"notes": ["The plasma frequency is 6.28 eV along a, 3.02 along b and 2.78 along c, with a root mean square of 4.33. On their own k-mesh, these sums have 0.41 states per eV and atom at the Fermi level.", "The resistivity times λ is 9.88 × 10⁻¹⁶ Ω m² along a, 28.1 along b and 29.7 along c, with a harmonic mean of 17.6.", "The remaining notes are on the crystal's structure and ground state.", "The crystal lies 25 meV per atom above another structure of this formula, one from the Materials Project in space group C2/c."]}, "run_times": {"this_property": ["r²SCAN single point with band energies, 4 runs (5 atoms, 576 k-points): from 16 s (bands at 331 k-points) to 23 s (bands at 320 k-points) on 4 vCPUs, summing to 78 s.", "r²SCAN single point with band energies (5 atoms, 576 k-points, bands at 820 k-points): 11 s on 16 vCPUs (AMD EPYC).", "BoltzTraP2, band interpolation and Boltzmann transport, 3 runs (5 atoms, 3 bands): from 8 s (136 irreducible k-points) to 8 s (820 irreducible k-points) on 4 vCPUs (AMD EPYC), summing to 24 s.", "Together these used 9.7 vCPU-minutes."]}}